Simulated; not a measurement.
{"formula": "Sr2YTaO6", "space_group": "P2_1/c", "property": "point defect", "of": {"defect": "Y on Sr's site"}, "method": {"name": "DD-RSH-CAM supercell at one k-point, with the atoms held where r²SCAN left them after a search in PBEsol, and corrected for its size", "program": "VASP 6.6.1, with our DFT code for the band gap and the permittivities, and pydefect 0.10.1 for the correction", "known_error": "This sort of defect wasn't checked systematically, but donors' levels deeper than 0.1 eV were 0.4 eV from measured ones on average, and anion vacancies' 0.2 eV."}, "notes": ["Charges from +1 to −1 were calculated, in a supercell of 80 atoms whose images lie 11.6 Å apart. There, at one mean-value k-point, away from Γ, VASP relaxed ten defect structures with PBEsol, and then, with r²SCAN, the best at each charge that the defect held. A relaxation stops, often at its first step in the second functional, once it is predicted to gain under 4 meV more in the first or 8 meV in the second, and that gain is counted. One that runs out of steps may have up to 50 meV left. The size correction (after Kumagai and Oba) uses a static permittivity of 24 to 29 by axis.", "Only the nearest neighbours are listed, so longer bonds may be left out.", "The remaining notes are on the crystal's structure and ground state.", "In a wide-gap oxide of Ti, V, Nb, Ta, Mo or W, the gap in r²SCAN is typically 0 to 15% below the measured edge of absorption, by our tests."], "caution": "Some of these results are doubtful; see the notes after them.", "values": {"host_band_gap_eV": 6.89, "stable_charges": [1, 0], "further_charges_may_be_stable": true, "transition_levels": [{"charges": "+1/0", "above_valence_band_eV": 6.14, "below_conduction_band_eV": 0.75}]}, "structure": {"cell": {"a": 5.808, "b": 5.883, "c": 10.069, "beta": 125.03}, "sites": [["Sr", "4e", 0.258, 0.0362, 0.7497], ["Y", "2a", 0, 0, 0], ["Ta", "2d", 0.5, 0, 0.5], ["O", "4e", 0.1848, 0.0237, 0.2655], ["O", "4e", 0.2678, 0.6973, 0.041], ["O", "4e", 0.3502, 0.226, 0.0447]], "relaxed_in": "r²SCAN", "starting_structure": "a measured one from the Crystallography Open Database"}, "ground_state": {"method": "r²SCAN", "program": "our DFT code", "energy_above_hull_meV_per_atom": 0, "magnetic_order": "none"}, "notes_on_the_results": {"notes": ["VASP then ran DD-RSH-CAM on two of the defect's structures and on the perfect cell, with the atoms held. Those are the states that were stable in r²SCAN or might become so, and the hybrid hasn't tested any other charge. The valence-band top is the perfect cell's highest level, moved by r²SCAN's step from its k-point to the true top, and the gap of 6.9 eV is DD-RSH-CAM's by our DFT code. These values leave out spin–orbit coupling, which narrows the ground state's gap by 0.05 eV. DD-RSH-CAM's share of exact exchange falls from 100% at short range to 25% at long range, which is the inverse of the crystal's electronic permittivity, and is half way between at 0.3 Å. Where a band edge is made of d levels whose shell isn't full, DD-RSH-CAM's gap can be far too wide: by 1 to 3 eV in the monoxides from MnO to NiO (Liu et al., 2020, J. Phys.: Condens. Matter 32, 015502). In our tests it is 0.7 eV too wide in TiO₂, whose shell is empty, and in LiCoO₂, whose cobalt has no moment, it is 6.5 eV where HSE06 gives 4.2.", "As the Fermi level rises through the gap, the defect's charge goes from +1 to 0. (+1/0) lies 6.14 eV above the valence-band top and 0.75 eV below the conduction-band bottom. No negative state was found to be stable in the gap (but no starting structure put a second electron into the first one's distortion).", "Counting from the valence-band top, the study from r²SCAN's energies, in HSE06's gap of 5.5 eV, has (+1/0) at 4.94 eV. That puts (+1/0) 0.54 eV below HSE06's conduction-band bottom. That study's energy at a charge of 0 isn't plain r²SCAN's, whose self-interaction tends to spread a carrier. The trapped electron's energy is taken from its orbital, as calculated in the same structure without that carrier.", "At a charge of +1, it has 8 O at 2.33 to 2.92 Å, where Sr had 8 O at 2.51 to 2.92 Å. At a charge of 0, with one unpaired electron and 83% of the atoms' spin on one Ta, it has 8 O at 2.29 to 2.97 Å, where Sr had 8 O at 2.51 to 2.92 Å.", "With self-interaction taken out, the study in r²SCAN traps an electron 0.54 eV from the conduction-band bottom, at a charge of 0. Methods can differ by half an eV or more on such a carrier, even on one structure.", "At a charge of −1 the extra electrons spread widely from each of the search's usual starting structures that settled in PBEsol, whose conduction band lies too low. So four distorted starting structures were relaxed again at a k-point where that band lies 0.19 eV higher. None gave a settled structure with those electrons localised in the gap. A DX centre isn't ruled out."]}, "run_times": {"this_property": ["Our DFT code, r²SCAN DFPT permittivity and Born charges with their ground state (20 atoms, 36 k-points, further k-points of its own for the field's response): 14 s on 16 vCPUs (Intel Xeon).", "Our DFT code, RPA@r²SCAN dielectric matrix at one q-point with its ground state (20 atoms, 2 k-points, 1,175 empty bands, 150 eV screening cutoff): 26 s on 16 vCPUs (AMD EPYC).", "Our DFT code, DD-RSH-CAM single point (20 atoms, 24 k-points): 73 s on 16 vCPUs (AMD EPYC).", "Our DFT code, DD-RSH-CAM's screened stand-in single point with band energies (20 atoms, 24 k-points, bands at 4 k-points): 2.2 min on 16 vCPUs (AMD EPYC).", "Our DFT code, r²SCAN single point (20 atoms, 36 k-points): 21 s on 4 vCPUs (Intel Xeon).", "Our DFT code, HSE06 single point with band energies (20 atoms, 24 k-points, bands at 4 k-points): 85 s on 16 vCPUs (AMD EPYC).", "Our DFT code, r²SCAN single point with band energies (20 atoms, 64 k-points, bands at 4 k-points): 37 s on 4 vCPUs (Intel Xeon).", "Our DFT code, r²SCAN DFPT Γ-point phonons, permittivity and Born charges with their ground state (20 atoms, 36 k-points, further k-points of its own for the field's response): 33 s on 16 vCPUs (AMD EPYC).", "pydefect, finite-size charge corrections, 16 runs: 2 s each on 4 vCPUs (AMD EPYC), summing to 32 s.", "Its runs, timed or not, include those on the perfect crystal, and the semilocal search for the defect's structures."]}}